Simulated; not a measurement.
{"formula": "Zr2TiInC", "space_group": "P4/mmm", "property": "magnetic ordering temperature, exchange couplings and magnons", "method": {"name": "r²SCAN linear response, with a classical Monte Carlo", "program": "The DFT code and UppASD 6.0.2"}, "notes": ["The spins are turned slightly, with all the electrons free to relax, and the energy is mapped on E = −Σ J e·e over pairs of unit vectors, so a positive J favours parallel spins.", "The model leaves out anisotropy, which can hold a collinear order against a small gain.", "The Curie–Weiss temperature is much rougher than an ordering temperature, and can have the wrong sign where couplings compete.", "A coupling's neighbours are the number of such pairs that an atom of its first site has, on average.", "The remaining notes are on the crystal's structure and ground state.", "r²SCAN can give a metal moments that are too large, or that the real one lacks, and can choose the wrong order."], "caution": "Some of these results are doubtful; see the notes after them.", "values": {"curie_temperature_K": null, "mean_field_temperature_K": null, "curie_weiss_temperature_K": 107, "model_keeps_the_order": false, "magnon_bandwidth_meV": null, "mean_spins_with_what_they_induce_μB": {"Ti": 0.98}, "chief_couplings": [{"pair": "Ti–Ti", "distance_Å": 4.21, "neighbours": 2, "J_meV": 15.8}, {"pair": "Ti–Ti", "distance_Å": 4.61, "neighbours": 4, "J_meV": -1.8}, {"pair": "Ti–Ti", "distance_Å": 6.24, "neighbours": 8, "J_meV": 0.7}, {"pair": "Ti–Ti", "distance_Å": 7.75, "neighbours": 8, "J_meV": 1.1}, {"pair": "Ti–Ti", "distance_Å": 8.42, "neighbours": 2, "J_meV": -5.3}, {"pair": "Ti–Ti", "distance_Å": 9.21, "neighbours": 4, "J_meV": -1.8}]}, "structure": {"cell": {"a": 4.605, "c": 4.21}, "sites": [["Zr", "2e", 0, 0.5, 0.5], ["Ti", "1a", 0, 0, 0], ["In", "1c", 0.5, 0.5, 0], ["C", "1b", 0, 0, 0.5]], "relaxed_in": "r²SCAN", "starting_structure": "a calculated one from the Alexandria database"}, "ground_state": {"method": "r²SCAN", "program": "dft", "energy_above_hull_meV_per_atom": 23, "magnetic_order": "ferromagnetic", "kind_of_order_is_decided_in_this_method": false}, "notes_on_the_results": {"notes": ["In this calculation it is a metal. The moment on Zr (0.14 μB) counts as induced, and not as a spin. Induced moments are by Hirshfeld's partitioning.", "All of one atom's couplings add up to: Ti +27.6 meV. The model fades them out between 12 and 24 Å, and each sum is of the faded ones, though the chief couplings are given whole.", "Cooled in UppASD, the model ends in a spiral with a period of about 6.4 Å, 1.5 meV per spin below this order. That gain is 9.9% of the cooled state's energy. In that state the Ti–Ti pairs at 4.61 Å that are parallel in this order have a mean cosine of −1.00, and the Ti–Ti pairs at 8.42 Å that are parallel in this order have a mean cosine of −0.22.", "In a classical Monte Carlo (UppASD) the cooled state orders at 42 K, against 114 K in mean field. Since that state isn't the collinear order that was calculated, neither of its temperatures is given as a value. Couplings from small turns may not hold so far from the calculated order, so they suggest only that turning some spins would lower it. Moments this small change their size as they turn, which the model leaves out, so the temperatures may be wrong by a factor of two or more.", "The response is on a k-mesh of 972 points, with a smearing of 0.1 eV.", "A metal's distant couplings converge slowly. In our test on 142 metals of up to 16 atoms, by the force theorem, a k-mesh 1.5 times as fine, with the couplings faded out by 36 Å, changed the mean-field temperature by a median 1%. It changed those stiffnesses and magnon speeds that we would give as values by a median 3%, and one in ten by over 14%, and it reversed the order's stability against small turns in 9 of the metals.", "The remaining notes are on the crystal's structure and ground state.", "The magnetic order is undecided, since the lowest states are too close to rank with confidence."]}, "run_times": {"this_property": ["r²SCAN single point (5 atoms, 160 k-points, spin-polarised, light settings): 7 s on 4 vCPUs (AMD EPYC).", "r²SCAN single point with exchange couplings (5 atoms, 972 k-points, spin-polarised): 7.7 min on 4 vCPUs (Intel Xeon).", "UppASD, classical Heisenberg Monte Carlo temperature scan with the model's ground state (1 spin and 329 couplings per cell, supercells of some thousands of spins): 5.7 min on 2 vCPUs (Intel Xeon).", "Together these used 43 vCPU-minutes."]}}